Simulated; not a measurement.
{"formula": "LiY2IrO6", "space_group": "P2_1/c", "property": "refractive index and optical absorption", "method": {"name": "r²SCAN by independent particles, moved to HSE06's gap, without excitons, local fields, phonons or spin–orbit coupling", "program": "dft", "known_error": "We have no test on magnets, and in our tests on 54 other crystals with direct gaps over 1.2 eV, it missed the refractive index measured below the gap by 3% on average."}, "notes": ["Spin–orbit coupling, which is left out, may change the gap and this spectrum.", "The onsets share the error of HSE06's gap. In our one test on a magnet of a 4d or 5d metal HSE06's gap was about 2 eV wider than the measured one, and in 44 magnetic insulators of 3d metals it missed by 0.7 eV on average.", "The remaining notes are on the crystal's structure and ground state.", "The magnetic orders were compared without spin–orbit coupling, which is strong on Ir, and can change which is lowest.", "r²SCAN can choose the wrong magnetic order, or give one to a crystal that really has none."], "caution": "Some of these results are doubtful; see the notes after them.", "structure": {"cell": {"a": 5.26, "b": 5.653, "c": 9.079, "beta": 123.18}, "sites": [["Li", "2a", 0, 0, 0], ["Y", "4e", 0.2228, 0.0801, 0.7438], ["Ir", "2d", 0.5, 0, 0.5], ["O", "4e", 0.1334, 0.1847, 0.4428], ["O", "4e", 0.2718, 0.7097, 0.439], ["O", "4e", 0.369, 0.0428, 0.2507]], "relaxed_in": "r²SCAN", "starting_structure": "a guess, made by putting other elements into another crystal's structure, and relaxing or resizing it with learned potentials"}, "values": {"refractive_index_at_long_wavelengths": 2.53, "electronic_permittivity": 6.4, "refractive_index_at_589_nm": 2.17, "refractive_index_at_589_nm_by_polarisation": {"nearly perpendicular to the bc plane": 1.67, "at 5° from c": 1.95, "along b": 2.85}, "birefringence_at_long_wavelengths": 0.251, "birefringence_at_589_nm": 1.188, "abbe_number": null, "onset_of_direct_absorption_at_1_per_μm_eV": 1.61, "onset_above_band_gap_eV": 0.08, "onset_of_direct_absorption_at_10_per_μm_eV": 1.68, "direct_absorption_at_589_nm_per_μm": 16, "efficiency_of_an_ideal_solar_cell_0.5_μm_thick_by_direct_absorption_percent": 27.0}, "ground_state": {"method": "r²SCAN", "program": "dft", "energy_above_hull_meV_per_atom": 6, "magnetic_order": "antiferromagnetic"}, "notes_on_the_results": {"notes": ["Every transition is moved up by 1.22 eV, which makes the least direct gap 1.55 eV, as in HSE06. The band gap in HSE06 is 1.53 eV, and without phonons nothing is absorbed between the two.", "The transition across r²SCAN's least direct gap is forbidden or nearly so: its Kane energy 2|p|²/m is under 0.01 eV. No transition at that point up to 3.0 eV higher has a mean Kane energy of 1 eV.", "Some polarisation reaches 1 per μm at 1.57 eV, and at 1.65 eV all of them do, a spread of 0.08 eV. The first polarisation lies along b and the last at 11° from a, 90° apart.", "Up to 9 eV, the mean ε₂, smoothed by 0.1 eV, has 5 peaks, of which the lowest in energy and the most prominent are 8.4 at 1.8 eV, 3.3 at 2.5 eV, 4.9 at 3.9 eV and 5.5 at 7.4 eV.", "Light of 589 nm lies above the direct gap, so the index there is the real part of a complex one, which we haven't tested and which can change fast with the wavelength. The mean index rises by 0.0566 from 656 to 486 nm, for an Abbe number of 20.7, which doesn't count, since the crystal absorbs at or near those wavelengths.", "Sunlight (AM1.5G) offers 28.1 mA/cm² above the band gap of 1.53 eV, of which a film 500 nm thick on a mirror, with no reflection at its front, absorbs 24.0. With only the radiative loss of a perfect absorber with that gap, a film's efficiency would be 27.0%. That is as uncertain as the absorption near the edge.", "The shift exceeds the gap that it corrects, so the strength of the absorption near the edge is uncertain. Where that absorption is strong, the index is uncertain too, even at long wavelengths. In a magnet one shift for all transitions is crude, and those within an ion's own shell, which colour many such crystals, are missing. If p, d or f levels of Ir form a band edge, spin–orbit coupling mixes them, which can brighten a weak or forbidden transition, though not one that parity forbids, and can shrink the spread between polarisations.", "HSE06 can hold up moments and open a false gap in a compound of a 4d or 5d metal that is really a metal, as many ruthenates and molybdates are.", "The remaining notes are on the crystal's structure and ground state.", "The ground state's band edges weren't searched for again with spin–orbit coupling, so its gap with that may be too wide.", "Without a U, the gap in r²SCAN of a compound with moments on an open d shell can be several times too narrow.", "By the formula's charges, its Ir has four 5d electrons, and in an octahedron spin–orbit coupling usually leaves such an ion with no moment (J = 0). So the real crystal may well have no moments on Ir, and no order of them. In our tests K₂OsBr₆ and Ba₂YIrO₆ kept their moments even with the coupling, though both are really non-magnetic (Warzanowski et al., doi:10.1103/PhysRevB.108.125120, 2023; and Hammerath et al., arXiv:1707.06027, 2017)."]}, "run_times": {"this_property": ["HSE06 single point with band energies (40 atoms, 16 k-points, bands at 6 k-points, spin-polarised): 89 s on 16 vCPUs (AMD EPYC).", "r²SCAN single point with independent-particle optics (40 atoms, 240 k-points, 120-point k-mesh for the optics, 321 bands, k·p interpolation between the k-points, spin-polarised): 9.8 min on 16 vCPUs (Intel Xeon).", "r²SCAN single point with independent-particle optics (40 atoms, 240 k-points, 1 k-point for the optics, 105 empty bands, spin-polarised): 5.8 min on 16 vCPUs (Intel Xeon).", "Together these used 4.6 vCPU-hours."]}}